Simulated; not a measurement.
{"formula": "BaLaCuTe3", "space_group": "Cmcm", "property": "band gap under pressure", "method": {"name": "r²SCAN+rVV10, from cells of slightly less and more volume with the shape and atoms relaxed, at 0 K", "program": "dft", "known_error": "In our tests of r²SCAN on nine mostly stiff crystals without moments, the gap's dE/d ln V was on average 1.0 eV from the measured one and its dE/dP 7 meV per GPa, though a soft crystal's error per GPa can be many times that."}, "notes": ["The slopes leave out spin–orbit coupling, which can change them.", "The remaining notes are on the crystal's structure and ground state.", "A measured crystal that otherwise matches it is reported with a distortion to a lower symmetry, which the calculated one lacks.", "r²SCAN+rVV10 puts Cu's and Ag's filled d levels too high, so such a compound's gap is typically 0.6 to 1.1 eV too narrow, and can close.", "With spin–orbit coupling a gap in r²SCAN+rVV10 is usually too narrow, so it needn't be nearer the real one than the gap without."], "caution": "Some of these results are doubtful; see the notes after them.", "structure": {"cell": {"a": 4.524, "b": 14.792, "c": 11.868}, "sites": [["Ba", "4c", 0, 0.2527, 0.25], ["La", "4a", 0, 0, 0], ["Cu", "4c", 0, 0.5336, 0.25], ["Te", "4c", 0, 0.9303, 0.25], ["Te", "8f", 0, 0.3582, 0.5721]], "relaxed_in": "r²SCAN+rVV10", "starting_structure": "a calculated one from the Open Quantum Materials Database"}, "values": {"gap_slope_with_pressure_meV_per_GPa": -43.5, "gap_slope_with_log_volume_eV": 1.63, "least_direct_gap_slope_with_log_volume_eV": 0.46, "hydrostatic_bulk_modulus_GPa": 37.4}, "ground_state": {"method": "r²SCAN+rVV10", "program": "dft", "energy_above_hull_meV_per_atom": 0, "band_gap_eV": 1.0, "band_gap_with_spin_orbit_eV": 0.83, "magnetic_order": "none"}, "notes_on_the_results": {"notes": ["With 2% less and more volume (steps of 0.02 in ln V), and the shape and atoms relaxed, the pressure changes by +0.78 and −0.71 GPa, which is a bulk modulus of 37.4 GPa. Each 1% of volume changes a by 0.26%, b by 0.44% and c by 0.30%.", "The r²SCAN+rVV10 gap changes by −34 meV when squeezed and by +31 meV when stretched, so dE/d ln V is 1.63 eV and dE/dP is −43.5 meV per GPa.", "The least direct gap changes by −11 meV when squeezed and by +8 meV when stretched, so its dE/d ln V is 0.46 eV and its dE/dP is −12.3 meV per GPa.", "A slope of under 1 eV in the volume is within the method's error, so even its sign is unsure."]}, "run_times": {"this_property": ["r²SCAN+rVV10 relaxation in a fixed cell, 6 runs (12 atoms, 96 k-points): from 13 s (2 steps) to 27 s (5 steps) on 16 vCPUs (AMD EPYC), summing to 2.0 min.", "r²SCAN+rVV10 single point with band energies, 3 runs (12 atoms, bands at 54 k-points): from 12 s (24 k-points) to 14 s (81 k-points) on 16 vCPUs (AMD EPYC), summing to 39 s.", "Together these used 42 vCPU-minutes."]}}